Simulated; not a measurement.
{"formula": "ScHf5Ru4", "space_group": "P4/mmm", "property": "electric field gradients and quadrupole couplings", "method": {"name": "r²SCAN", "program": "dft", "known_error": "In our tests on 74 crystals, none a known magnet or with a U, 83 quadrupole couplings lay typically 10% from the measured ones, but small ones can be far off, and in four salts with nearly degenerate d orbitals Fe's Mössbauer splittings were mostly 1.6 to 3 times too large."}, "notes": ["The gradients are for atoms at rest. Vzz is the tensor's principal value of largest size. A coupling is the size of eQVzz/h, for the isotope's tabulated quadrupole moment Q (Stone, IAEA, INDC(NDS)-0833, 2021). A site's number counts its element's sites in the structure's order.", "Spin–orbit coupling is left out, which can move the gradients at and beside Hf. In our tests it moved some heavy elements' by next to nothing, and Bi's in Bi₂Se₃ by over half.", "The gradients are those of the magnetic state, whose order, uneven filling of the orbitals or slight distortion can give a site a gradient or an asymmetry that the structure's symmetry forbids. Where it makes a site's atoms differ, the largest is given. An NQR line leaves out the hyperfine field of that order, which would split it.", "The remaining notes are on the crystal's structure and ground state.", "r²SCAN can give a metal moments that are too large, or that the real one lacks, and can choose the wrong order."], "values": {"sites": {"Sc": {"Vzz_1e21_V_per_m2": 1.95, "asymmetry": 0.0, "Vzz_axis": "along c", "isotope": "45Sc", "quadrupole_coupling_size_MHz": 10.4, "highest_NQR_line_MHz": 2.22}, "Hf1": {"Vzz_1e21_V_per_m2": -0.77, "asymmetry": 0.0, "isotope": "177Hf", "quadrupole_coupling_size_MHz": 62.8, "highest_NQR_line_MHz": 13.5}, "Hf2": {"Vzz_1e21_V_per_m2": 3.57, "asymmetry": 0.0, "isotope": "177Hf", "quadrupole_coupling_size_MHz": 291, "highest_NQR_line_MHz": 62.3}, "Hf3": {"Vzz_1e21_V_per_m2": -0.56, "asymmetry": 0.0, "isotope": "177Hf", "quadrupole_coupling_size_MHz": 45.7, "highest_NQR_line_MHz": 9.79}, "Ru1": {"Vzz_1e21_V_per_m2": -0.67, "asymmetry": 0.0, "isotope": "101Ru", "quadrupole_coupling_size_MHz": 7.48, "highest_NQR_line_MHz": 2.24}, "Ru2": {"Vzz_1e21_V_per_m2": -0.2, "asymmetry": 0.0, "isotope": "101Ru", "quadrupole_coupling_size_MHz": 2.23, "highest_NQR_line_MHz": 0.668}}}, "structure": {"cell": {"a": 3.236, "c": 17.29}, "sites": [["Sc", "1a", 0, 0, 0], ["Hf", "1d", 0.5, 0.5, 0.5], ["Hf", "2h", 0.5, 0.5, 0.1275], ["Hf", "2h", 0.5, 0.5, 0.3135], ["Ru", "2g", 0, 0, 0.2192], ["Ru", "2g", 0, 0, 0.4065]], "relaxed_in": "r²SCAN", "starting_structure": "a calculated one from the Alexandria database"}, "ground_state": {"method": "r²SCAN", "program": "dft", "energy_above_hull_meV_per_atom": 54, "magnetic_order": "antiferromagnetic"}, "notes_on_the_results": {"notes": ["At Hf1, Hf2, Hf3, Ru1 and Ru2, a coarser mesh of k-points may change the gradient by up to a quarter, or by 0.04 × 10²¹ V/m² where it is small."]}, "run_times": {"this_property": ["r²SCAN single point with electric field gradients, 2 runs (10 atoms, spin-polarised): 4.9 min (1,024 k-points) and 7.0 min (2,166 k-points) on 16 vCPUs (Intel Xeon)."]}}